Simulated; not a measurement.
{"formula": "Np2H2Br3Cl", "space_group": "P3m1", "property": "refractive index and optical absorption", "method": {"name": "r²SCAN+rVV10 by independent particles, moved to HSE06's gap, without excitons, local fields, phonons or spin–orbit coupling", "program": "dft", "known_error": "We have no test on magnets, and in our tests on 54 other crystals with direct gaps over 1.2 eV, it missed the refractive index measured below the gap by 3% on average."}, "notes": ["Spin–orbit coupling, which is left out, splits a partly filled f shell, and may change the gap and this spectrum markedly.", "The onsets share the error of HSE06's gap. We have no test on such magnets, and in our tests on four magnetic dioxides of actinides HSE06 missed the measured gap by 0.3 eV on average.", "The remaining notes are on the crystal's structure and ground state.", "A partly filled 5f shell has several states in r²SCAN, and a calculation can end in one that is up to 0.1 eV per atom above the lowest, with another gap and another ranking of the magnetic orders.", "The ground state's moments on neptunium are the spins alone, without the orbital moments that spin–orbit coupling brings. The real moments on neptunium, and their order, may be quite different, or they may vanish.", "r²SCAN puts the filled 5f levels of neptunium too high and the empty ones too low, so the real gap may be much wider than r²SCAN's, as it was by 1.5 to 2 eV in our tests of three dioxides.", "With spin–orbit coupling a gap in r²SCAN+rVV10 is usually too narrow, so it needn't be nearer the real one than the gap without.", "r²SCAN+rVV10 can choose the wrong magnetic order, or give one to a crystal that really has none."], "caution": "Some of these results are doubtful; see the notes after them.", "values": {"refractive_index_at_long_wavelengths": 2.07, "electronic_permittivity": 4.29, "refractive_index_at_589_nm": 2.15, "refractive_index_at_589_nm_by_polarisation": {"across c": 2.19, "along c": 2.06}, "birefringence_at_long_wavelengths": 0.105, "birefringence_at_589_nm": 0.137, "abbe_number": 15, "onset_of_direct_absorption_at_1_per_μm_eV": 2.96, "onset_above_band_gap_eV": 0.0, "onset_of_direct_absorption_at_10_per_μm_eV": 3.03, "direct_absorption_at_589_nm_per_μm": 0, "efficiency_of_an_ideal_solar_cell_0.5_μm_thick_by_direct_absorption_percent": 4.9}, "structure": {"cell": {"a": 3.945, "c": 13.733}, "sites": [["Np", "1a", 0, 0, 0], ["Np", "1a", 0, 0, 0.4883], ["H", "1b", "1/3", "2/3", 0.4922], ["H", "1c", "2/3", "1/3", 1.0003], ["Br", "1b", "1/3", "2/3", 0.143], ["Br", "1b", "1/3", "2/3", 0.8578], ["Br", "1c", "2/3", "1/3", 0.6318], ["Cl", "1c", "2/3", "1/3", 0.361]], "relaxed_in": "r²SCAN+rVV10", "starting_structure": "a calculated one from the Open Quantum Materials Database"}, "ground_state": {"method": "r²SCAN+rVV10", "program": "dft", "energy_above_hull_meV_per_atom": 0, "magnetic_order": "ferrimagnetic"}, "notes_on_the_results": {"notes": ["Every transition is moved up by 1.34 eV, which makes the least direct gap 2.96 eV, as in HSE06. That is also its band gap.", "The transition across r²SCAN+rVV10's least direct gap is weak: its Kane energy 2|p|²/m is 0.01 eV, as a mean over polarisations (0.02 across c and 0.01 along c). Several states lie at each end, and the Kane energy is summed over those at one end. The first transition at that point whose mean Kane energy is 1 eV or more lies 2.70 eV higher. But absorption is strong just above that gap, so the transition across the least direct gap doesn't describe the edge.", "The polarisations' onsets lie close together: their spread, from where one reaches 1 per μm to where all do, is 0.02 eV.", "Up to 10 eV, the mean ε₂, smoothed by 0.1 eV, has peaks of 1.3 at 3.3 eV, 0.96 at 4.2 eV and 7.3 at 9.4 eV.", "Sunlight (AM1.5G) offers 2.1 mA/cm² above the band gap of 2.96 eV, of which a film 500 nm thick on a mirror, with no reflection at its front, absorbs 2.0. With only the radiative loss of a perfect absorber with that gap, a film's efficiency would be 4.9%.", "In a magnet one shift for all transitions is crude, and those within an ion's own shell, which colour many such crystals, are missing. Its magnetic order, with its orbitals, has less symmetry than the given structure, and so adds to any difference between polarisations. Domains, or warmth, would average that part out. Local fields would lower the index and the absorption most for light polarised perpendicular to its layers. In our tests on four layered semiconductors, that index less the one within the layers was 0.2 to 0.6 too high, so a large birefringence may be half the real one, and a small one many times too small or of the wrong sign. With Np, spin–orbit coupling could lower the edge by anything from almost nothing to about 1.2 eV, and no value from this spectrum is corrected for that. If p, d or f levels of Np form a band edge, spin–orbit coupling mixes them, which can brighten a weak or forbidden transition, though not one that parity forbids. r²SCAN+rVV10 misplaces the f levels of Np, so the transitions from or to them are unreliable.", "The order of its spins splits polarisations that the given structure makes alike, so the spread of the onsets is unsure, and the birefringence may owe something to that order.", "The remaining notes are on the crystal's structure and ground state.", "In its magnetic order, a distortion shifts atoms by up to 0.09 Å, which is averaged out in the structure that is given."]}, "run_times": {"this_property": ["HSE06 single point with band energies, with its SCF unconverged, 2 runs (32 atoms, 15 k-points, bands at 8 k-points, spin-polarised): 3.0 to 4.6 min each on 32 vCPUs (Intel Xeon).", "PBEsol+U single point, 2 runs (32 atoms, 9 k-points, spin-polarised): 2.0 to 15 min each on 4 vCPUs (Intel Xeon).", "PBEsol+U search for the lowest filling of the orbitals (32 atoms, 9 k-points, spin-polarised, light settings): 14 min on 4 vCPUs (Intel Xeon).", "HSE06 single point with band energies (32 atoms, 15 k-points, bands at 8 k-points, spin-polarised): 27 min on 32 vCPUs (Intel Xeon).", "r²SCAN+rVV10 single point with independent-particle optics, with its SCF unconverged, 2 runs (32 atoms, 72 k-points, spin-polarised): 20 min (1 k-point for the optics, 150 empty bands) and 32 min (233 empty bands) on 16 vCPUs (Intel Xeon).", "r²SCAN+rVV10 single point with independent-particle optics, 2 runs (32 atoms, 72 k-points, spin-polarised): 19 min (1 k-point for the optics, 150 empty bands) and 52 min (233 empty bands, k·p interpolation between the k-points) on 32 vCPUs (Intel Xeon).", "Together these used 72 vCPU-hours."]}}